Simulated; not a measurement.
{"formula": "Ti2SnO6", "space_group": "P-31m", "property": "point defect", "of": {"defect": "Sb on Sn's site"}, "method": {"name": "HSE06 supercell at one k-point, with the atoms held where r²SCAN left them after a search in PBEsol, and corrected for its size", "program": "VASP 6.6.1, with our DFT code for the band gap and the permittivities, and pydefect 0.10.1 for the correction", "known_error": "Twenty donors' levels were 0.13 eV from measured ones on average, but the eight deeper than 0.1 eV were 0.3 off and the worst 1.2."}, "notes": ["Charges from +1 to −1 were calculated, in a supercell of 72 atoms whose images lie 10.0 Å apart. There, at one mean-value k-point, away from Γ, VASP relaxed nine defect structures with PBEsol, and then, with r²SCAN, the best at each charge that the defect held. A relaxation stops, often at its first step in the second functional, once it is predicted to gain under 4 meV more in the first or 8 meV in the second, and that gain is counted. One that runs out of steps may have up to 50 meV left. The size correction (after Kumagai and Oba) uses a static permittivity of 18 to 58 by axis.", "VASP then ran HSE06 on three of the defect's structures and on the perfect cell, with the atoms held. Those are the states that were stable in r²SCAN or might become so, and the hybrid hasn't tested any other charge. The valence-band top is the perfect cell's highest level, moved by r²SCAN's step from its k-point to the true top, and the gap of 3.5 eV is HSE06's by our DFT code. These values leave out spin–orbit coupling, which hardly changes the ground state's gap.", "Only the nearest neighbours are listed, so longer bonds may be left out.", "In such a compound of Ti, HSE06's gap may be too wide as well as too narrow, and the levels' depths err with it.", "The remaining notes are on the crystal's structure and ground state.", "The gap in r²SCAN is typically 20 to 30% too narrow, by our tests."], "values": {"host_band_gap_eV": 3.47, "stable_charges": [1, -1], "transition_levels": [{"charges": "+1/-1", "above_valence_band_eV": 3.06, "below_conduction_band_eV": 0.41}]}, "structure": {"cell": {"a": 5.012, "c": 4.449}, "sites": [["Ti", "2c", "1/3", "2/3", 0], ["Sn", "1b", 0, 0, 0.5], ["O", "6k", 0.3435, 0, 0.2356]], "relaxed_in": "r²SCAN", "starting_structure": "a calculated one from the Alexandria database"}, "ground_state": {"method": "r²SCAN", "program": "our DFT code", "energy_above_hull_meV_per_atom": 45, "magnetic_order": "none"}, "notes_on_the_results": {"notes": ["As the Fermi level rises through the gap, the defect's charge goes from +1 to −1. (+1/−1) lies 3.06 eV above the valence-band top and 0.41 eV below the conduction-band bottom. It takes more than one electron at once (negative U), and there the charge 0 lies 0.34 eV higher.", "Counting from the valence-band top, the study from r²SCAN's energies, in the same gap, has (+1/−1) at 3.03 eV.", "At a charge of +1, it has 6 O at 2.02 Å, where Sn had 6 O at 2.09 Å. At a charge of −1, it has 6 O at 2.16 to 2.19 Å, where Sn had 6 O at 2.09 Å."]}, "run_times": {"this_property": ["Our DFT code, r²SCAN single point (9 atoms, 5×5×5 k-mesh): 5 s on 4 vCPUs (Intel Xeon 6975P-C).", "Our DFT code, HSE06 single point with band energies (9 atoms, 5×5×5 k-mesh, bands at 5 k-points): 22 s on 16 vCPUs (AMD EPYC).", "Our DFT code, r²SCAN single point with band energies (9 atoms, 252 k-points, bands at 4 k-points): 5 s on 4 vCPUs (Intel Xeon 6975P-C).", "Our DFT code, r²SCAN DFPT Γ-point phonons, permittivity and Born charges with their ground state (9 atoms, 150 k-points, further k-points of its own for the field's response): 42 s on 4 vCPUs (Intel Xeon 6975P-C).", "pydefect, finite-size charge corrections, 13 runs: 2 to 3 s each on 4 vCPUs (AMD EPYC), summing to 38 s.", "Its runs, timed or not, include those on the perfect crystal, and the semilocal search for the defect's structures."]}}